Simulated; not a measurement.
{"formula": "HfTe2", "space_group": "P-3m1", "property": "the elastic constants, and the bulk, shear and Young's moduli, in HSE06+D3", "method": {"name": "small strains in HSE06, starting from the crystal as relaxed in HSE06+D3", "program": "dft", "run_in": "HSE06+D3", "as_run": ["The DFT code strained the relaxed crystal in HSE06+D3. Its stresses are corrected for a coarse k-mesh by runs of r²SCAN+rVV10. r²SCAN+rVV10 has next to no gap there, so a second coarse mesh checks that correction."], "in_general": "The crystal is relaxed in HSE06, with D3 dispersion if its ground state is in HSE06+D3 or has layers, chains or molecules, and strained slightly along each independent direction, in its magnetic order. Each cell's atoms are relaxed on a coarse k-mesh, and r²SCAN's change of stress on a fine one corrects for that, except in magnetic, correlated or nearly gapless insulators. The moduli are Hill's means at 0 K. The DFT code relaxes the crystal and each strained cell's atoms, and gives the stresses. Our own scripts combine them and fit the constants.", "caveats": ["Those differ slightly, which adds to the error of any difference between the runs, and can by itself fail a check."]}, "notes": ["The DFT code strained the relaxed crystal in HSE06+D3. Its stresses are corrected for a coarse k-mesh by runs of r²SCAN+rVV10. r²SCAN+rVV10 has next to no gap there, so a second coarse mesh checks that correction."], "structure": {"cell": {"a": 3.892, "c": 6.44}, "sites": [["Hf", "1a", 0, 0, 0], ["Te", "2d", "1/3", "2/3", 0.2734]], "relaxed_in": "HSE06+D3", "starting_structure": "a calculated one from the Materials Project"}, "values": {"bulk_modulus_in_HSE06+D3_in_GPa": 35, "shear_modulus_in_HSE06+D3_in_GPa": 30, "Young's_modulus_in_HSE06+D3_in_GPa": 70}, "notes_on_the_results": {"notes": ["Elastic constants in GPa (atoms relaxed under strains of about 2%, x along a and y in the plane of a and b): C₁₁ = 87.1, C₁₂ = 13.0, C₁₃ = 14.8, C₃₃ = 63.0, C₄₄ = 27.6, C₁₄ = −8.7.", "A polycrystal, by Hill's mean: bulk modulus 35.5 GPa, shear modulus 30.1 GPa, Young's modulus 70.4 GPa, Poisson's ratio 0.17.", "With 450 k-points on the coarse mesh in place of 320, the bulk and shear moduli are 35.8 and 30.4 GPa, and single strains' stiffnesses move by up to 4%.", "Held at HSE06+D3's lattice and not its own, and with its atoms relaxed, r²SCAN+rVV10 gives a bulk modulus of 46.5 GPa and a shear modulus of 30.6 GPa."], "on_the_method": {"caveats": ["With 450 k-points on the coarse mesh in place of 320, the bulk and shear moduli are 35.8 and 30.4 GPa, and single strains' stiffnesses move by up to 4%."]}}, "run_times": {"this_calculation": ["r²SCAN+rVV10 relaxation in a fixed cell for the elastic constants, 5 runs (3 atoms, 4,332 k-points): from 37 s (3 steps) to 93 s (5 steps) on 16 vCPUs, summing to 6.1 min.", "HSE06+D3 relaxation in a fixed cell for the elastic constants, 4 runs (3 atoms, 320 k-points, 3 steps): 95 s to 3.4 min each on 16 vCPUs (AMD EPYC), summing to 11 min.", "r²SCAN+rVV10 single point for the elastic constants, 8 runs (3 atoms): from 4 s (320 k-points) to 11 s (450 k-points) on 4 vCPUs (AMD EPYC), summing to 64 s.", "r²SCAN+rVV10 single point for the elastic constants, 4 runs (3 atoms, 4,332 k-points): 13 to 34 s each on 16 vCPUs, summing to 76 s.", "HSE06+D3 single point for the elastic constants, 4 runs (3 atoms, 450 k-points): 94 s to 1.9 min each on 16 vCPUs, summing to 6.7 min.", "Together these used 6.7 vCPU-hours."]}}